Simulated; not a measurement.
{"formula": "TaRu6Al5", "space_group": "Cmmm", "property": "relaxed structure and formation energy", "method": {"name": "r²SCAN", "program": "dft", "known_error": "On alloys and other crystals with few anions or none in our tests, it missed measured formation enthalpies by 0.05 eV per atom and volumes by 1.5% on average. Its competing phases and elements may have used any of our builds. Put on one zero, their energies agreed within 0.13 meV per atom in nine of ten, but about one magnetic run in fifty ended in another state."}, "notes": ["A learned potential took the relaxation's first steps, and DFT finished it. No distortion of lower symmetry was looked for, except any that an order of spins or orbitals brings, so the crystal may be unstable against one.", "The values with spin–orbit coupling rest on a further run, with no atom moved. All the others leave it out.", "The hull is built from a list of measured and predicted phases of these elements, in the same method. Most of those were relaxed by a learned potential and then loosely by DFT, which in a few left the potential's cell as it was.", "In our tests the cohesive energies of 22 transition metals missed by 0.4 eV per atom on average, and a compound carries its elements' errors in proportion.", "The states at the Fermi level are averaged over about 0.1 eV.", "A label such as Ru1 counts that element's sites, in the structure's order.", "The formation energy is relative to bcc Ta, hcp Ru and fcc Al.", "Our list of phases has no other structure of this formula, so none was compared."], "structure": {"cell": {"a": 4.267, "b": 12.745, "c": 6.043}, "sites": [["Ta", "2a", 0, 0, 0], ["Ru", "4l", 0, 0.5, 0.2559], ["Ru", "8n", 0, 0.169, 0.2525], ["Al", "2d", 0, 0, 0.5], ["Al", "4i", 0, 0.3334, 0], ["Al", "4j", 0, 0.3346, 0.5]], "relaxed_in": "r²SCAN", "before_relaxation": {"source": "a calculated one from the Alexandria database", "space_group": "Cmmm", "cell": {"a": 4.299, "b": 12.836, "c": 6.084}, "sites": [["Ta", "2a", 0, 0, 0], ["Ru", "4l", 0, 0.5, 0.2561], ["Ru", "8n", 0, 0.169, 0.2527], ["Al", "2d", 0, 0, 0.5], ["Al", "4i", 0, 0.3337, 0], ["Al", "4j", 0, 0.3345, 0.5]]}}, "values": {"formation_energy_eV_per_atom": -0.76, "energy_above_hull_meV_per_atom": 0, "cohesive_energy_eV_per_atom": 6.07, "band_gap_eV": 0.0, "states_at_fermi_level_per_eV_per_atom": 0.67, "unenhanced_sommerfeld_coefficient_mJ_per_K2_per_mol_of_atoms": 1.59, "density_g_per_cm3": 9.32, "volume_Å3_per_atom": 13.69, "magnetic_order": "none", "formation_energy_with_spin_orbit_eV_per_atom": -0.76, "band_gap_with_spin_orbit_eV": 0.0, "states_at_fermi_level_with_spin_orbit_per_eV_per_atom": 0.68, "dimensions_of_bonding": 3, "is_polar": false, "nearest_neighbours_Å": {"Ru–Al": 2.57, "Ta–Ru": 2.64}, "neighbours": {"Ta": "8 Ru at 2.64 Å and 6 Al (4 at 3.01 and 2 at 3.02 Å)", "Ru1": "6 Al (2 at 2.57, 2 at 2.59 and 2 at 2.63 Å), 2 Ta at 2.64 Å and 6 Ru (1 at 2.95, 4 at 3.03 and 1 at 3.09 Å)", "Ru2": "7 Al (2 at 2.59, 2 at 2.61 and 3 at 2.62 Å), 1 Ta at 2.64 Å and 6 Ru at 2.97 to 3.05 Å", "Al1": "8 Ru (4 at 2.59 and 4 at 2.62 Å), 4 Al at 3.00 Å and 2 Ta at 3.02 Å", "Al2": "8 Ru (2 at 2.59, 4 at 2.62 and 2 at 2.63 Å), 2 Ta at 3.01 Å and 4 Al (2 at 3.01 and 2 at 3.02 Å)", "Al3": "8 Ru (2 at 2.57, 2 at 2.59 and 4 at 2.61 Å) and 6 Al (2 at 3.00, 2 at 3.02 and 2 at 3.03 Å)"}, "lowest_mixture_of_other_formulas": [{"formula": "RuAl", "space_group": "Pm-3m", "share_of_atoms": 0.667, "formation_energy_eV_per_atom": -0.712, "structure_is_from": "the Materials Project"}, {"formula": "Ru2TaAl", "space_group": "Fm-3m", "share_of_atoms": 0.333, "formation_energy_eV_per_atom": -0.833, "structure_is_from": "the Materials Project"}], "energy_above_that_mixture_meV_per_atom": -8}, "notes_on_the_results": {"notes": ["The relaxed crystal is itself among the listed phases, one from Alexandria.", "No lower state came from starting with parallel or opposed spins."]}, "run_times": {"relaxation_and_ground_state": ["The learned potential PET-MAD, first guess at the structure, which DFT may not use (12 atoms): 12 s on 4 vCPUs (Intel Xeon).", "r²SCAN single point, 8 runs (12 atoms): from 9 s (192 k-points, light settings) to 20 s (540 k-points) on 4 vCPUs (AMD EPYC), summing to 1.8 min.", "r²SCAN single point, 3 runs (spin-polarised, light settings): from 10 s (12 atoms, 192 k-points) to 12 s (24 atoms, 96 k-points) on 16 vCPUs (AMD EPYC), summing to 33 s.", "r²SCAN relaxation (12 atoms, 216 k-points, 4 steps): 10 s on 16 vCPUs (AMD EPYC).", "r²SCAN single point with band energies (12 atoms, 270 k-points, bands at 220 k-points): 10 s on 16 vCPUs (AMD EPYC).", "r²SCAN single point with density of states (12 atoms, 144 k-points, 1,152-point k-mesh for the density of states): 9 s on 16 vCPUs (AMD EPYC).", "r²SCAN+SOC single point with density of states (12 atoms, 144 k-points, 1,152-point k-mesh for the density of states): 25 s on 16 vCPUs (AMD EPYC).", "Together these used 31 vCPU-minutes."]}}